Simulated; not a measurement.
{"formula": "SrCa6Rh", "space_group": "C2/c", "property": "orbital make-up of the electronic states", "method": {"name": "r²SCAN, with Löwdin's projections of the states", "program": "our DFT code", "known_error": "In our tests on 61 crystals, our DFT code and VASP agreed within 0.05 eV on a centre and 1 point on a share nine times in ten, but another choice of orbitals often changes a share by 10 to 60% of itself, and typically moves a centre by 0.1 eV, or by 0.3 for an early metal's d and 0.7 for a metal's p."}, "notes": ["Our DFT code projects the states on free atoms' orbitals, made orthogonal by Löwdin's method, and our own script averages over energy, so counts and shares are approximate.", "A shell's centre is the mean energy of the middle 80% of its filled states, over all its element's atoms, and its marks are the means around their 10% and 90% points. Its count includes its share of the bonds, so a formally empty shell has one too.", "Energies are from the Fermi level, and states are counted down to −12 eV. A shell may have gaps between its marks, so its centre is a mean and needn't be a level. Weight in a distant band can pull a mark far out, and the centre too.", "Densities of states are of both spins, and are converged to about 5%, except beside narrow peaks and in dips. Those at the Fermi level are averaged over about 0.1 eV, so beside a steep edge they take in its tail.", "The rest of the states lies in shells that aren't named, such as most elements' outer s, or in no orbital, as between the atoms. Most metals' empty p shells aren't projected on, so their neighbours' counts and shares take in part of that weight.", "The empty d shells of Sr and Ca are projected on for the shares, and not for the counts.", "The d shells of Sr and Ca are wide enough to take in part of the neighbours' states, so their weight at the Fermi level can be too high."], "values": {"filled_shells": {"Rh 4d": {"electrons_per_atom": 9.2, "centre_eV": -2.13, "lower_mark_eV": -2.3, "upper_mark_eV": -1.8}}, "states_at_the_fermi_level_per_eV_per_atom": 0.69, "mean_states_per_eV_per_atom_in_ranges_from_the_fermi_level": {"−1.5 to 0 eV": 0.64, "−0.3 to 0 eV": 0.69, "0 to 0.3 eV": 0.9, "0 to 1.5 eV": 1.11}, "shares_at_the_fermi_level_percent": {"Ca 3d": 49, "Sr 4d": 17, "Rh 4d": 2, "the rest": 32}, "states_at_the_fermi_level_per_eV_per_atom_of_its_element": {"Sr 4d": 0.94, "Ca 3d": 0.45, "Rh 4d": 0.087}}, "structure": {"cell": {"a": 13.873, "b": 6.948, "c": 13.648, "beta": 101.81}, "sites": [["Sr", "4e", 0, 0.0843, 0.25], ["Ca", "8f", 0.0775, 0.4088, 0.8973], ["Ca", "8f", 0.1502, 0.0769, 0.5369], ["Ca", "8f", 0.2136, 0.418, 0.1734], ["Rh", "4c", 0.25, 0.25, 0]], "relaxed_in": "r²SCAN", "starting_structure": "a calculated one from the Alexandria database"}, "ground_state": {"method": "r²SCAN", "program": "our DFT code", "energy_above_hull_meV_per_atom": 14, "magnetic_order": "none"}, "notes_on_the_results": {"notes": ["Within 1.5 eV of the Fermi level the density of states, per eV and atom and averaged over about 0.1 eV, is highest (1.26) at +1.05 eV. Within 1.5 eV of the Fermi level it is lowest (0.48) at the lower end of that range."]}, "run_times": {"this_property": ["Our DFT code, r²SCAN single point with density of states, 2 runs (16 atoms, 108 k-points, 605-point k-mesh for the density of states): 91 s to 1.9 min each on 16 vCPUs.", "Of these, the runs added for the analysis of the shells (methods run: r²SCAN) used 24 vCPU-minutes.", "Of these, the runs added for the analysis of the Fermi level (methods run: r²SCAN) used 30 vCPU-minutes.", "A calculation may also rest on runs that weren't added for it."]}}